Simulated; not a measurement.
{"material": "Mo₀.₂₅W₀.₇₅S₂ on PtTeS", "family": "stacked monolayers of transition-metal dichalcogenides", "design": {"first": "PtTeS", "second": "Mo0.25W0.75S2"}, "what": "The band offsets of one monolayer on another. The barrier for an electron is the second sheet's conduction edge less the first's, and for a hole the first's valence edge less the second's. Where a sheet's two faces are of different elements, the one named last faces the other sheet. A polar sheet's free structure may be given either way up. No sheet's stability was tested. Structures are Cartesian, in Å.", "method": "Each free sheet is relaxed in r²SCAN+rVV10 within its structure type, after a rough relaxation in PBEsol. Its band edges against the vacuum are HSE06's, with r²SCAN's shift by spin–orbit coupling. A slightly strained common cell, relaxed in r²SCAN+rVV10, adds the dipole that joining makes. It stands for a twisted or incommensurate stack, on which the spacing and binding depend. The sheets' mixing of states and screening of each other are left out, as are excitons, and an alloy is one ordered cell. All is in VASP, without spin polarisation.", "check_against_measurements": {"summary": "Five measured barriers for electrons, all between dichalcogenides of Mo, W or Pt, were missed by 0.07 eV on average, and the difference between two that share a sheet by 0.13 eV, against 0.29 for predicting no change. Three are differences of excitons' energies that neglect their binding, so are probably too small (Baranowski 2017, Catanzaro 2023, Zhao 2024), one is converted from a valence offset (Li 2021, with Goryca 2019's gaps), and the only one from tunnelling spectra was missed by 0.26 eV (Zhang 2025). No polar sheet, no sheet of Zr, Hf or Pd, and no gap or binding energy was checked.", "properties": {"barrier for electrons": {"bar": "missed, with only five measured junctions and four independent changes, where it asks for six of each (their error in a change was 0.13 eV, against 0.29 for predicting none)", "least_change_taken_as_resolved": "0.3 eV"}}, "failed": {"barrier for holes": "an error in a change of 1.12 eV, against a bar of 0.35 and 1.07 for predicting no change, mostly through three doubtful measurements among nine"}}, "first": {"name": "PtTeS", "formula": "PtTeS", "structure_type": "octahedra, like CdI₂", "edges_against_the_facing_vacuum_eV": {"r2SCAN": {"valence": -6.576, "conduction": -5.498}, "HSE06": {"valence": -6.78, "conduction": -5.339}, "HSE06_with_spin_orbit_shift": {"valence": -6.597, "conduction": -5.367}}, "edges_in_this_cell's_zone": ["Γ", "K"], "gap_eV": 1.23, "least_direct_gap_eV": 1.786, "vacuum_rise_from_far_to_facing_side_eV": 1.621, "before_relaxing": {"symbols": ["S", "Pt", "Te"], "cell": [[3.4463, 0.0, 0.0], [-1.72315, 2.984583, 0.0], [0.0, 0.0, 17.243592]], "positions": [[-0.0, 1.989722, 7.0], [0.0, 0.0, 8.359818], [1.72315, 0.994861, 10.243592]]}, "relaxed": {"symbols": ["S", "Pt", "Te"], "cell": [[3.755893, 0.0, 0.0], [-1.877947, 3.252699, 0.0], [0.0, 0.0, 16.6527]], "positions": [[-0.0, 2.168466, 7.0], [-0.0, 0.0, 8.208981], [1.877947, 1.084233, 9.6527]]}}, "second": {"name": "Mo0.25W0.75S2", "formula": "MoW3S8", "structure_type": "trigonal prisms, with the metals ordered in a 2×2 cell", "edges_against_the_facing_vacuum_eV": {"r2SCAN": {"valence": -5.96, "conduction": -4.065}, "HSE06": {"valence": -6.17, "conduction": -3.912}, "HSE06_with_spin_orbit_shift": {"valence": -5.996, "conduction": -3.948}}, "edges_in_this_cell's_zone": ["K", "K"], "gap_eV": 2.048, "least_direct_gap_eV": 2.048, "vacuum_rise_from_far_to_facing_side_eV": -0.0, "before_relaxing": {"symbols": ["S", "Mo", "S", "S", "W", "S", "S", "W", "S", "S", "W", "S"], "cell": [[6.3142, 0.0, 0.0], [-3.1571, 5.468258, 0.0], [0.0, 0.0, 17.153204]], "positions": [[-0.0, 1.822753, 7.0], [0.0, 0.0, 8.576602], [-0.0, 1.822753, 10.153204], [-1.57855, 4.556881, 7.0], [-1.57855, 2.734129, 8.576602], [-1.57855, 4.556881, 10.153204], [3.1571, 1.822753, 7.0], [3.1571, 0.0, 8.576602], [3.1571, 1.822753, 10.153204], [1.57855, 4.556881, 7.0], [1.57855, 2.734129, 8.576602], [1.57855, 4.556881, 10.153204]]}, "relaxed": {"symbols": ["S", "Mo", "S", "S", "W", "S", "S", "W", "S", "S", "W", "S"], "cell": [[6.348721, 0.0, 0.0], [-3.17436, 5.498154, 0.0], [0.0, 0.0, 17.122658]], "positions": [[-0.0, 1.835131, 7.0], [-0.0, 0.0, 8.561329], [-0.0, 1.835131, 10.122658], [-1.58509, 4.580588, 7.0], [-1.58176, 2.752206, 8.561329], [-1.58509, 4.580588, 10.122658], [3.17436, 1.832718, 7.002283], [-0.0, 5.491895, 8.561329], [3.17436, 1.832718, 10.120376], [1.58509, 4.580588, 7.0], [1.58176, 2.752206, 8.561329], [1.58509, 4.580588, 10.122658]]}}, "alignment": "type II, with electrons in PtTeS and holes in Mo₀.₂₅W₀.₇₅S₂, 0.76 eV apart", "barriers_from_first_into_second_eV": {"electron": 1.284, "hole": -0.466}, "stack": {"principal_strains": [[0.0131, 0.0131], [-0.0126, -0.0126]], "spacing_A": 3.316, "rigid_binding_meV_per_A2": 16.56, "rise_of_second_sheet_by_the_dipole_eV": -0.135, "before_relaxing": {"symbols": ["S", "Pt", "Te", "S", "Pt", "Te", "S", "Pt", "Te", "S", "Pt", "Te", "S", "Pt", "Te", "S", "Pt", "Te", "S", "Pt", "Te", "S", "Pt", "Te", "S", "Pt", "Te", "S", "Pt", "Te", "S", "Pt", "Te", "S", "Pt", "Te", "S", "Pt", "Te", "S", "Pt", "Te", "S", "Pt", "Te", "S", "Pt", "Te", "S", "Pt", "Te", "S", "Pt", "Te", "S", "Pt", "Te", "S", "Mo", "S", "S", "W", "S", "S", "W", "S", "S", "W", "S", "S", "Mo", "S", "S", "W", "S", "S", "W", "S", "S", "W", "S", "S", "Mo", "S", "S", "W", "S", "S", "W", "S", "S", "W", "S", "S", "Mo", "S", "S", "W", "S", "S", "W", "S", "S", "W", "S", "S", "Mo", "S", "S", "W", "S", "S", "W", "S", "S", "W", "S", "S", "Mo", "S", "S", "W", "S", "S", "W", "S", "S", "W", "S", "S", "Mo", "S", "S", "W", "S", "S", "W", "S", "S", "W", "S"], "cell": [[16.585713, 0.0, 0.0], [-8.292855, 14.363649, 0.0], [0.0, 0.0, 23.177358]], "positions": [[10.911654, 1.25997, 9.6527], [13.093984, 1.511963, 8.443719], [11.784586, 3.275921, 7.0], [10.475188, 5.039877, 9.6527], [12.657519, 5.291871, 8.443719], [11.348121, 7.055828, 7.0], [7.419925, 2.771933, 9.6527], [9.602255, 3.023926, 8.443719], [8.292857, 4.787884, 7.0], [4.364661, 0.503988, 9.6527], [6.546992, 0.755982, 8.443719], [5.237594, 2.519939, 7.0], [6.983459, 6.55184, 9.6527], [9.16579, 6.803834, 8.443719], [7.856392, 8.567791, 7.0], [3.928196, 4.283896, 9.6527], [6.110527, 4.535889, 8.443719], [4.801128, 6.299847, 7.0], [0.872933, 2.015951, 9.6527], [3.055263, 2.267945, 8.443719], [1.745865, 4.031902, 7.0], [6.110528, 14.111655, 9.6527], [0.0, 0.0, 8.443719], [15.276315, 1.763958, 7.0], [6.546993, 10.331748, 9.6527], [8.729324, 10.583741, 8.443719], [7.419926, 12.347699, 7.0], [3.49173, 8.063803, 9.6527], [5.674061, 8.315797, 8.443719], [4.364663, 10.079754, 7.0], [0.436467, 5.795859, 9.6527], [2.618798, 6.047852, 8.443719], [1.309399, 7.81181, 7.0], [13.966917, 3.527914, 9.6527], [-0.436466, 3.779908, 8.443719], [-1.745864, 5.543865, 7.0], [3.055265, 11.843711, 9.6527], [5.237595, 12.095704, 8.443719], [3.928197, 13.859662, 7.0], [1e-06, 9.575766, 9.6527], [2.182332, 9.82776, 8.443719], [0.872934, 11.591717, 7.0], [-3.055262, 7.307822, 9.6527], [-0.872931, 7.559815, 8.443719], [-2.182329, 9.323773, 7.0], [-0.436464, 13.355674, 9.6527], [1.745866, 13.607667, 8.443719], [8.729323, 1.007976, 7.0], [-3.491728, 11.087729, 9.6527], [-1.309397, 11.339723, 8.443719], [-2.618795, 13.10368, 7.0], [10.038722, 8.819785, 9.6527], [-4.36466, 9.071778, 8.443719], [-5.674058, 10.835736, 7.0], [-6.983457, 12.599692, 9.6527], [-4.801126, 12.851686, 8.443719], [2.182331, 0.251995, 7.0], [9.194425, 6.66559, 16.177358], [9.787552, 8.377799, 14.616029], [9.194425, 6.66559, 13.0547], [9.785991, 3.591718, 16.177358], [10.37383, 5.298707, 14.616029], [9.785991, 3.591718, 13.0547], [6.233471, 7.693816, 16.175075], [8.012534, 3.253764, 14.616029], [6.233471, 7.693816, 13.056982], [6.828157, 4.616342, 16.177358], [7.42221, 6.321178, 14.616029], [6.828157, 4.616342, 13.0547], [10.379118, 0.50974, 16.177358], [10.972245, 2.22195, 14.616029], [10.379118, 0.50974, 13.0547], [2.677829, 11.799517, 16.177358], [3.265668, 13.506506, 14.616029], [2.677829, 11.799517, 13.0547], [7.418164, 1.537966, 16.175075], [0.904372, 11.461564, 14.616029], [7.418164, 1.537966, 13.056982], [-0.280004, 12.824141, 16.177358], [0.314048, 14.528977, 14.616029], [-0.280004, 12.824141, 13.0547], [3.270956, 8.717539, 16.177358], [3.864083, 10.429749, 14.616029], [3.270956, 8.717539, 13.0547], [3.862522, 5.643668, 16.177358], [4.450361, 7.350657, 14.616029], [3.862522, 5.643668, 13.0547], [0.310002, 9.745766, 16.175075], [2.089065, 5.305714, 14.616029], [0.310002, 9.745766, 13.056982], [0.904689, 6.668292, 16.177358], [1.498741, 8.373128, 14.616029], [0.904689, 6.668292, 13.0547], [4.455649, 2.56169, 16.177358], [5.048776, 4.2739, 14.616029], [4.455649, 2.56169, 13.0547], [-3.245639, 13.851467, 16.177358], [5.635054, 1.194807, 14.616029], [-3.245639, 13.851467, 13.0547], [1.494695, 3.589916, 16.175075], [-5.019097, 13.513513, 14.616029], [1.494695, 3.589916, 13.056982], [2.089381, 0.512442, 16.177358], [2.683434, 2.217278, 14.616029], [2.089381, 0.512442, 13.0547], [-2.652513, 10.769489, 16.177358], [-2.059386, 12.481699, 14.616029], [-2.652513, 10.769489, 13.0547], [-2.060946, 7.695618, 16.177358], [-1.473108, 9.402607, 14.616029], [-2.060946, 7.695618, 13.0547], [-5.613467, 11.797715, 16.175075], [-3.834404, 7.357664, 14.616029], [-5.613467, 11.797715, 13.056982], [11.566933, 8.720241, 16.177358], [-4.424728, 10.425078, 14.616029], [11.566933, 8.720241, 13.0547], [-1.46782, 4.61364, 16.177358], [-0.874693, 6.325849, 14.616029], [-1.46782, 4.61364, 13.0547], [15.70946, 1.539768, 16.177358], [-0.288415, 3.246757, 14.616029], [15.70946, 1.539768, 13.0547], [12.156939, 5.641866, 16.175075], [13.936002, 1.201815, 14.616029], [12.156939, 5.641866, 13.056982], [12.751626, 2.564392, 16.177358], [13.345679, 4.269228, 14.616029], [12.751626, 2.564392, 13.0547], [8.009732, 12.821439, 16.177358], [0.31, 0.17, 14.616029], [8.009732, 12.821439, 13.0547], [8.601298, 9.747567, 16.177358], [9.189137, 11.454556, 14.616029], [8.601298, 9.747567, 13.0547], [5.048778, 13.849665, 16.175075], [6.827841, 9.409614, 14.616029], [5.048778, 13.849665, 13.056982], [5.643464, 10.772191, 16.177358], [6.237517, 12.477028, 14.616029], [5.643464, 10.772191, 13.0547]]}, "relaxed": {"symbols": ["S", "Pt", "Te", "S", "Pt", "Te", "S", "Pt", "Te", "S", "Pt", "Te", "S", "Pt", "Te", "S", "Pt", "Te", "S", "Pt", "Te", "S", "Pt", "Te", "S", "Pt", "Te", "S", "Pt", "Te", "S", "Pt", "Te", "S", "Pt", "Te", "S", "Pt", "Te", "S", "Pt", "Te", "S", "Pt", "Te", "S", "Pt", "Te", "S", "Pt", "Te", "S", "Pt", "Te", "S", "Pt", "Te", "S", "Mo", "S", "S", "W", "S", "S", "W", "S", "S", "W", "S", "S", "Mo", "S", "S", "W", "S", "S", "W", "S", "S", "W", "S", "S", "Mo", "S", "S", "W", "S", "S", "W", "S", "S", "W", "S", "S", "Mo", "S", "S", "W", "S", "S", "W", "S", "S", "W", "S", "S", "Mo", "S", "S", "W", "S", "S", "W", "S", "S", "W", "S", "S", "Mo", "S", "S", "W", "S", "S", "W", "S", "S", "W", "S", "S", "Mo", "S", "S", "W", "S", "S", "W", "S", "S", "W", "S"], "cell": [[16.585713, 0.0, 0.0], [-8.292855, 14.363649, 0.0], [0.0, 0.0, 23.094594]], "positions": [[10.916896, 1.270098, 9.599053], [13.096404, 1.515209, 8.416349], [11.784901, 3.275756, 7.002748], [10.474019, 5.042111, 9.608517], [12.656198, 5.291463, 8.416907], [11.345893, 7.053169, 7.00308], [7.41953, 2.780868, 9.604697], [9.602974, 3.028901, 8.416861], [8.291679, 4.790002, 7.002866], [4.360304, 0.511671, 9.605363], [6.545247, 0.760464, 8.414142], [5.23406, 2.524293, 7.001617], [6.988053, 6.548234, 9.606588], [9.165688, 6.802899, 8.418341], [7.860203, 8.567225, 7.002979], [3.926582, 4.278909, 9.605819], [6.112051, 4.535663, 8.417808], [4.801979, 6.297203, 7.002544], [0.873153, 2.012223, 9.60787], [3.055012, 2.267529, 8.417927], [1.742821, 4.02733, 7.001143], [6.121948, 14.114031, 9.602099], [0.001543, 0.000378, 8.414899], [15.278215, 1.762644, 7.000502], [6.558988, 10.326318, 9.601312], [8.730968, 10.581929, 8.417244], [7.426491, 12.347128, 7.001223], [3.496003, 8.053006, 9.594194], [5.677803, 8.312869, 8.414346], [4.369321, 10.078997, 7.004651], [0.432006, 5.784471, 9.601155], [2.620533, 6.04175, 8.413851], [1.307578, 7.80634, 7.004602], [13.966989, 3.525126, 9.607984], [-0.437125, 3.777495, 8.418024], [-1.748034, 5.537357, 7.002924], [3.064057, 11.846381, 9.588767], [5.243398, 12.095857, 8.414442], [3.93411, 13.861024, 7.003518], [-0.008573, 9.571205, 9.588144], [2.183633, 9.82599, 8.411571], [0.872436, 11.594301, 7.00561], [-3.066021, 7.30227, 9.601999], [-0.876753, 7.555757, 8.414262], [-2.187328, 9.321917, 7.004594], [-0.439391, 13.367737, 9.591709], [1.748044, 13.613797, 8.411509], [8.72835, 1.014704, 7.003046], [-3.502588, 11.091401, 9.59883], [-1.314073, 11.341022, 8.412181], [-2.622934, 13.109114, 7.003097], [10.036368, 8.816673, 9.608228], [-4.370835, 9.069883, 8.415597], [-5.673695, 10.838156, 7.002588], [-6.982627, 12.602204, 9.606682], [-4.803938, 12.853471, 8.417138], [2.18337, 0.25416, 7.0], [9.194338, 6.664541, 16.052004], [9.788334, 8.377691, 14.478174], [9.192694, 6.667232, 12.898713], [9.784073, 3.595562, 16.05538], [10.37366, 5.297426, 14.474778], [9.784621, 3.582745, 12.903949], [6.23917, 7.695223, 16.060811], [8.009598, 3.251679, 14.481489], [6.225948, 7.703008, 12.913232], [6.825524, 4.617172, 16.05502], [7.419702, 6.322809, 14.47888], [6.824014, 4.615519, 12.902558], [10.378396, 0.519083, 16.077929], [10.969642, 2.219682, 14.489187], [10.37181, 0.498406, 12.928296], [2.681947, 11.801965, 16.094594], [3.262276, 13.505779, 14.510671], [2.669727, 11.793906, 12.949257], [7.413753, 1.544572, 16.065831], [0.904226, 11.46, 14.527586], [7.420248, 1.524349, 12.919534], [-0.286788, 12.828333, 16.090877], [8.604328, 0.163259, 14.507397], [-0.276128, 12.813009, 12.945975], [3.278337, 8.714331, 16.085354], [3.863426, 10.432419, 14.516783], [3.267993, 8.732258, 12.93737], [3.865443, 5.639821, 16.062631], [4.451257, 7.354993, 14.496085], [3.862289, 5.654409, 12.91327], [0.308858, 9.740239, 16.092528], [2.089554, 5.308885, 14.489199], [0.318949, 9.751259, 12.950368], [0.90332, 6.660169, 16.076055], [1.501659, 8.375365, 14.515375], [0.909251, 6.684773, 12.924846], [4.4539, 2.564637, 16.05872], [5.047762, 4.274424, 14.48171], [4.460359, 2.559198, 12.905596], [-3.252019, 13.852733, 16.070692], [5.63492, 1.191474, 14.489822], [-3.236259, 13.839117, 12.919052], [1.493822, 3.589061, 16.054918], [-5.019408, 13.511647, 14.485699], [1.497348, 3.597331, 12.907748], [2.086605, 0.515792, 16.056423], [2.683744, 2.219171, 14.479454], [2.091399, 0.510527, 12.903411], [-2.659069, 10.768134, 16.077836], [-2.058998, 12.479166, 14.508901], [-2.636833, 10.769282, 12.929385], [-2.063972, 7.687803, 16.072269], [-1.468506, 9.40267, 14.510847], [-2.047404, 7.703822, 12.922084], [-5.616479, 11.79655, 16.057195], [-3.830709, 7.356759, 14.484142], [-5.608614, 11.794605, 12.910235], [-5.021361, 8.715349, 16.058233], [-4.422356, 10.424224, 14.488558], [-5.011679, 8.720357, 12.906387], [-1.469163, 4.610262, 16.058846], [-0.871541, 6.327096, 14.494318], [-1.464501, 4.621015, 12.907935], [-0.872331, 1.539408, 16.056655], [-0.287851, 3.247448, 14.479548], [-0.880517, 1.537851, 12.904362], [12.155342, 5.639137, 16.049778], [13.934066, 1.199133, 14.48724], [12.161481, 5.642279, 12.904362], [12.751086, 2.565883, 16.060568], [13.346077, 4.267313, 14.479571], [12.745079, 2.557235, 12.908366], [8.014943, 12.825021, 16.057681], [0.310082, 0.170868, 14.479532], [8.001956, 12.821639, 12.908063], [8.606837, 9.746262, 16.05791], [9.189474, 11.454809, 14.481028], [8.597963, 9.748894, 12.904453], [5.052942, 13.853658, 16.072056], [6.827163, 9.413258, 14.488839], [5.033675, 13.843443, 12.925063], [5.652131, 10.774355, 16.075657], [6.234576, 12.47945, 14.494546], [5.627646, 10.776524, 12.926797]]}}, "run_times": ["r²SCAN+rVV10 relaxation of a free sheet in VASP, on 8×8 k-points (3 atoms): 341 s on 16 vCPUs (Intel Xeon).", "r²SCAN and HSE06 bands of a free sheet in VASP, on 12×12 k-points (3 atoms): 122 s on 16 vCPUs (AMD EPYC).", "r²SCAN bands of a free sheet with spin–orbit coupling in VASP, on 24×24 k-points (3 atoms): 206 s on 16 vCPUs (Intel Xeon).", "r²SCAN+rVV10 relaxation of a free sheet in VASP, on 5×5 k-points (12 atoms): 1,694 s on 16 vCPUs (AMD EPYC).", "r²SCAN and HSE06 bands of a free sheet in VASP, on 6×6 k-points (12 atoms): 238 s on 60 vCPUs (Intel Xeon).", "r²SCAN bands of a free sheet with spin–orbit coupling in VASP, on 6×6 k-points (12 atoms): 165 s on 60 vCPUs (Intel Xeon).", "r²SCAN+rVV10 search for the stack's spacing in VASP, on 2×2 k-points (141 atoms): 7,333 s on 60 vCPUs (Intel Xeon).", "r²SCAN+rVV10 relaxation of the stack in VASP, on 2×2 k-points, 3 runs (141 atoms): 2,318 to 3,671 s each on 60 vCPUs (Intel Xeon).", "r²SCAN+rVV10 energy and dipole of the stack in VASP, on 2×2 k-points (141 atoms): 4,228 s on 60 vCPUs (AMD EPYC).", "r²SCAN+rVV10 energy and dipole of the stack's lower sheet in VASP, on 2×2 k-points (57 atoms): 1,150 s on 60 vCPUs (AMD EPYC).", "r²SCAN+rVV10 energy and dipole of the stack's upper sheet in VASP, on 2×2 k-points (84 atoms): 1,297 s on 60 vCPUs (Intel Xeon)."]}